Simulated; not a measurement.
{"formula": "BaPtSn2", "space_group": "Cmcm", "property": "relaxed structure and formation energy", "method": {"name": "r²SCAN", "program": "our DFT code", "known_error": "On alloys and other crystals with few anions or none in our tests, it missed measured formation enthalpies by 0.05 eV per atom and volumes by 1.5% on average. Its competing phases and elements may have used one too. Put on one zero, their energies agreed within 0.13 meV per atom in nine of ten, but about one magnetic run in fifty ended in another state."}, "notes": ["A learned potential took the relaxation's first steps, and DFT finished it. No distortion of lower symmetry was looked for, except any that an order of spins or orbitals brings, so the crystal may be unstable against one.", "The values with spin–orbit coupling rest on a further run, with no atom moved. All the others leave it out. In our tests on six compounds, our DFT code and VASP differed by 0.01 eV per atom on average in the coupling's effect on the formation energy.", "The hull is built from a list of measured and predicted phases of these elements, in the same method. Most of those were relaxed by a learned potential and then loosely by DFT, which in a few left the potential's cell as it was.", "In our tests the cohesive energies of 22 transition metals missed by 0.4 eV per atom on average, and a compound carries its elements' errors in proportion.", "The states at the Fermi level are averaged over about 0.1 eV.", "The formation energy is relative to bcc Ba, fcc Pt and grey Sn.", "Our list of phases has no other structure of this formula, so none was compared.", "r²SCAN puts grey tin, the reference for Sn, about 0.1 eV per atom too far below white tin, the metal (against the real difference in Mehl et al., arXiv:2010.07168). So a metal's formation energy can be about 0.1 eV too high for each Sn atom, as our fit to measured intermetallics also finds, with a wide scatter. That changes its energy above the hull only where elemental Sn is a competing phase."], "structure": {"cell": {"a": 4.422, "b": 12.927, "c": 7.716}, "sites": [["Ba", "4c", 0, 0.055, 0.25], ["Pt", "4c", 0, 0.7837, 0.25], ["Sn", "8f", 0, 0.3354, 0.0511]], "relaxed_in": "r²SCAN", "before_relaxation": {"source": "a calculated one from the Alexandria database", "space_group": "Cmcm", "cell": {"a": 4.46, "b": 12.945, "c": 7.759}, "sites": [["Ba", "4c", 0, 0.0564, 0.25], ["Pt", "4c", 0, 0.7848, 0.25], ["Sn", "8f", 0, 0.3379, 0.0496]]}}, "values": {"formation_energy_eV_per_atom": -0.82, "energy_above_hull_meV_per_atom": 0, "cohesive_energy_eV_per_atom": 4.38, "band_gap_eV": 0.0, "states_at_fermi_level_per_eV_per_atom": 0.37, "unenhanced_sommerfeld_coefficient_mJ_per_K2_per_mol_of_atoms": 0.87, "density_g_per_cm3": 8.58, "volume_Å3_per_atom": 27.56, "magnetic_order": "none", "formation_energy_with_spin_orbit_eV_per_atom": -0.805, "band_gap_with_spin_orbit_eV": 0.0, "states_at_fermi_level_with_spin_orbit_per_eV_per_atom": 0.38, "dimensions_of_bonding": 3, "is_polar": false, "nearest_neighbours_Å": {"Pt–Sn": 2.77, "Ba–Sn": 3.51}, "neighbours": {"Ba": "10 Sn (4 at 3.51, 4 at 3.91 and 2 at 3.94 Å), 3 Pt (1 at 3.51 and 2 at 3.69 Å) and 2 Ba at 4.11 Å", "Pt": "6 Sn (4 at 2.77 and 2 at 2.79 Å) and 3 Ba (1 at 3.51 and 2 at 3.69 Å)", "Sn": "3 Pt (2 at 2.77 and 1 at 2.79 Å), 3 Sn (1 at 3.07 and 2 at 3.22 Å) and 5 Ba (2 at 3.51, 2 at 3.91 and 1 at 3.94 Å)"}, "lowest_mixture_of_other_formulas": [{"formula": "BaPtSn3", "space_group": "I4mm", "share_of_atoms": 0.625, "formation_energy_eV_per_atom": -0.734, "structure_is_from": "the Materials Project"}, {"formula": "BaPtSn", "space_group": "P2_13", "share_of_atoms": 0.375, "formation_energy_eV_per_atom": -0.963, "structure_is_by_analogy": true}], "energy_above_that_mixture_meV_per_atom": -1}, "notes_on_the_results": {"notes": ["The relaxed crystal is itself among the listed phases, one from Alexandria.", "No lower state came from starting with parallel or opposed spins."]}, "run_times": {"relaxation_and_ground_state": ["The learned potential PET-MAD, first guess at the structure, which DFT may not use (8 atoms): 10 s on 4 vCPUs (AMD EPYC).", "Our DFT code, r²SCAN single point, 6 runs (8 atoms): from 11 s (144 k-points, light settings) to 24 s (48 k-points, spin-polarised) on 4 vCPUs (AMD EPYC), summing to 1.9 min.", "Our DFT code, r²SCAN single point, 4 runs (16 atoms, 72 k-points, spin-polarised, light settings): 10 to 17 s each on 16 vCPUs (AMD EPYC), summing to 51 s.", "Our DFT code, r²SCAN relaxation, 2 runs (8 atoms, 5 steps): 17 s (162 k-points) and 19 s (384 k-points) on 16 vCPUs (AMD EPYC).", "Our DFT code, r²SCAN single point with band energies (8 atoms, 225 k-points, bands at 190 k-points): 15 s on 16 vCPUs (AMD EPYC).", "Our DFT code, r²SCAN single point with density of states (8 atoms, 96 k-points, 768-point k-mesh for the density of states): 13 s on 16 vCPUs (AMD EPYC).", "Our DFT code, r²SCAN+SOC single point with density of states (8 atoms, 96 k-points, 768-point k-mesh for the density of states): 31 s on 16 vCPUs (AMD EPYC).", "Together these used 47 vCPU-minutes."]}}